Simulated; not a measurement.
{"formula": "MoFeSi", "space_group": "Pnma", "property": "magnetic ground state among collinear orders", "method": {"name": "r²SCAN", "program": "dft", "known_error": "On metals of V to Ni other than oxides and halides in our tests, it told rightly whether a magnet has a net moment or is an antiferromagnet in 82 of 96, made strong magnets' net moments 14% too large on average, and gave moments to 13 of 22 that have no magnetic order. Its competing phases and elements may have used any of our builds. Put on one zero, their energies agreed within 0.13 meV per atom in nine of ten, but about one magnetic run in fifty ended in another state."}, "notes": ["The moments are spins alone, and a site's is that within a sphere whose radius is about 0.4 of its atom's shortest bond.", "r²SCAN puts the magnetic metals Cr, Fe and Co too low in energy beside many of their compounds, so one that has been made can seem unstable, most of all where that element is among its competing phases.", "Plain r²SCAN's moments in the antiferromagnetic metals that we tested were about right where the measured ones are large, but 1 to 2 μB too high where those are about 2 μB or less. Plain r²SCAN also gives moments, small or large, to many metals that have no magnetic order."], "caution": "Some of these results are doubtful; see the notes after them.", "structure": {"cell": {"a": 6.227, "b": 3.366, "c": 7.47}, "sites": [["Mo", "4c", 0.0377, 0.25, 0.1671], ["Fe", "4c", 0.1352, 0.25, 0.5597], ["Si", "4c", 0.2593, 0.25, 0.8646]], "relaxed_in": "r²SCAN", "starting_structure": "a calculated one from the Open Quantum Materials Database"}, "values": {"magnetic_order": "antiferromagnetic", "kind_of_order_is_decided_in_this_method": true, "net_moment_μB_per_formula_unit": 0.0, "site_moments_μB": {"Mo": [0.31, -0.31, 0.04, -0.04], "Fe": [2.43, -2.43, 2.4, -2.4], "Si": [0.03, -0.03]}, "list_of_orders": [{"order": "the ground state's order (spins opposed in none of the Fe–Fe pairs at 2.55 Å and half at 4.19 Å)", "energy_meV_per_magnetic_atom": -33}, {"order": "spins opposed in none of the Fe–Fe pairs at 2.55 Å and all at 4.19 Å", "energy_meV_per_magnetic_atom": -30}, {"order": "parallel spins", "energy_meV_per_magnetic_atom": 0}, {"order": "spins opposed in half of the Fe–Fe pairs at 2.55 Å and none at 4.19 Å", "energy_meV_per_magnetic_atom": 58}, {"order": "spins opposed in all of the Fe–Fe pairs at 2.55 Å and none at 4.19 Å", "energy_meV_per_magnetic_atom": 136}]}, "ground_state": {"method": "r²SCAN", "program": "dft", "energy_above_hull_meV_per_atom": 31}, "notes_on_the_results": {"notes": ["By their coarse meshes of k-points, the list's energies can be several meV off.", "The crystal lies 31 meV per atom above another structure of this formula, one from our own calculations in space group Cmcm.", "Spins are parallel out to 3.37 Å, and opposed in half of the Fe–Fe pairs at 4.22 Å and in half at 4.34 Å.", "This is the lowest state found from 31 collinear starts. The list's distances and energies, per Fe, are from rougher runs with fewer k-points, on one structure close to the final one. With the two compared states relaxed and with the full k-points, this state lies 31 meV per Fe below parallel spins. The list leaves out further states, from +91 up.", "In its magnetic order, a distortion shifts atoms by up to 0.02 Å, which is averaged out in the structure that is given."]}}